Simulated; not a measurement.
{"formula": "WCr4Ir", "space_group": "F-43m", "property": "magnetic moments under pressure", "method": {"name": "r²SCAN, from cells of slightly less and more volume with the shape and atoms relaxed, at 0 K", "program": "dft", "known_error": "In our tests of r²SCAN on three strongly magnetic metals, the net moment's fall with pressure was within 12% of the measured one in two of them, but three times too small in YFe₂, and in 29 crystals whose d ln m/d ln V was 1 or more, another meta-GGA found no magnetic order in half, and typically differed by a factor of two in the rest."}, "notes": ["The values leave out spin–orbit coupling.", "The remaining notes are on the crystal's structure and ground state.", "r²SCAN puts the magnetic metals Cr, Fe and Co too low in energy beside many of their compounds, so one that has been made can seem unstable, most of all where that element is among its competing phases."], "caution": "The crystal's structure or ground state is in some doubt; see the notes after the results.", "values": {"log_moment_slope_with_log_volume": null, "hydrostatic_bulk_modulus_GPa": 270}, "structure": {"cell": {"a": 6.694}, "sites": [["W", "4a", 0, 0, 0], ["Cr", "16e", 0.6265, 0.6265, 0.6265], ["Ir", "4c", 0.25, 0.25, 0.25]], "relaxed_in": "r²SCAN", "starting_structure": "a calculated one from the Alexandria database"}, "ground_state": {"method": "r²SCAN", "program": "dft", "energy_above_hull_meV_per_atom": 259, "magnetic_order": "antiferromagnetic", "kind_of_order_is_decided_in_this_method": false}, "notes_on_the_results": {"notes": ["With 2% less and more volume (steps of 0.02 in ln V), and the shape and atoms relaxed, in the same magnetic order, the pressure changes by +5.92 and −4.88 GPa, which is a bulk modulus of 270 GPa.", "The moments are lost when squeezed, so no slope is given. From the squeezed cell to the stretched one, the integral of the spin density's size is 0.000, 0.226 and 0.402 μB per atom.", "The remaining notes are on the crystal's structure and ground state.", "The magnetic order is undecided, since the lowest states are too close to rank with confidence. DFT often gives a metal weak moments that the real one lacks, so this one's may not be real.", "In its magnetic order, a distortion strains the crystal by up to 0.3%, which is averaged out in the structure that is given."]}, "run_times": {"this_property": ["r²SCAN relaxation in a fixed cell, 9 runs (6 atoms, 1,152 k-points, spin-polarised): from 13 s (1 step) to 2.3 min (3 steps) on 16 vCPUs, summing to 8.7 min."]}}